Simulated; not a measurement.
{"formula": "K2MgHfTe4", "space_group": "P2/m", "property": "band gap", "method": {"name": "HSE06, without phonons or spin–orbit coupling, but for the values that name the coupling", "program": "dft", "known_error": "In our tests on 150 semiconductors to which it gave 1 to 4 eV, HSE06 missed the measured gap by 0.3 eV on average, and was up to about 1 eV too narrow in ionic ones."}, "notes": ["The change that spin–orbit coupling makes to the gap is from HSE06 made self-consistent with it.", "In our tests on 16 gaps under 4 eV, HSE06 with the coupling was 0.2 eV narrower than measured on average, and it can be 1 eV narrower in an ionic crystal."], "structure": {"cell": {"a": 7.467, "b": 4.255, "c": 8.416, "beta": 107.1}, "sites": [["K", "1a", 0, 0, 0], ["K", "1e", 0.5, 0.5, 0], ["Mg", "1f", 0, 0.5, 0.5], ["Hf", "1g", 0.5, 0, 0.5], ["Te", "2m", 0.2396, 0, 0.6964], ["Te", "2n", 0.2747, 0.5, 0.2983]], "relaxed_in": "r²SCAN+rVV10", "starting_structure": "a calculated one from the Alexandria database"}, "values": {"band_gap_eV": 1.03, "gap_type": "direct", "valence_top_at": "Γ", "conduction_bottom_at": "Γ", "least_direct_gap_eV": 1.03, "band_gap_with_spin_orbit_eV": 0.74, "least_direct_gap_with_spin_orbit_eV": 0.74}, "ground_state": {"method": "r²SCAN+rVV10", "program": "dft", "energy_above_hull_meV_per_atom": 4, "band_gap_eV": 0.69, "band_gap_with_spin_orbit_eV": 0.43, "magnetic_order": "none"}, "run_times": {"this_property": ["HSE06 single point with band energies (8 atoms, 72 k-points, bands at 5 k-points): 41 s on 16 vCPUs (Intel Xeon).", "HSE06 single point (8 atoms, 18 k-points): 9 s on 16 vCPUs (Intel Xeon).", "HSE06+SOC single point (8 atoms, 18 k-points): 85 s on 16 vCPUs (Intel Xeon).", "Together these used 36 vCPU-minutes."]}}